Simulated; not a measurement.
{"formula": "Rb2CuVS4", "space_group": "Fddd", "property": "the paramagnet's gap, local moments and mass enhancement, from its d electrons' repulsion", "method": {"name": "DFT+DMFT, starting from the crystal as relaxed in r²SCAN+rVV10", "program": "w2dynamics 1.1.5; Quantum ESPRESSO 7.5; TRIQS 4.0.2", "settings": {"double_counting": "fixed", "kelvin": 600, "anion_u": true}, "run_in": "r²SCAN+DMFT at 600 K with a fixed double counting", "by_quantity": ["band gap: r²SCAN+DMFT at 600 K with a fixed double counting, paramagnetic"], "in_general": "Dynamical mean-field theory solves open d shells' density–density repulsion by quantum Monte Carlo, without magnetic order, spin–orbit coupling or correlations between atoms. It starts from DFT, with a fixed U lowering anions' p levels. U is from linear response (±0.5 eV), and J 70% of the atom's. Gaps are mostly within 1 eV of measurement (Fe₂O₃'s is nearly doubled), γ within about threefold. Some Mott insulators stay metallic. Its bands are r²SCAN's, or PBEsol's if that loop fails, lets a d count run away or loses a high spin. In our tests its gaps on r²SCAN's and PBEsol's bands differed by up to about 0.8 eV, either way. On r²SCAN's its γ was lower in 9 of 10 metals, typically by 15%, and so further below measurement in 8. On r²SCAN's bands over a third of the high-spin oxides of Mn, Fe and Co didn't settle, and so got no values. On PBEsol's, the fluoride MnF₂'s gap is 2 to 4 eV too narrow. Quantum ESPRESSO gives the bands and U. TRIQS gives the orbitals and lattice sums, and w2dynamics the Monte Carlo, which TRIQS repeats. Our own scripts run the loop, fit the self-energy, and derive gaps, masses and γ.", "caveats": ["A broad band may give none, though it holds many states. The gap is found from a self-energy that is continued from imaginary frequencies, so gaps that differ by under about 0.4 eV may differ only by noise.", "Hund's coupling, the double counting and the use of a U on anions were chosen here to suit measured gaps, masses and heat capacities, perhaps including this crystal's."]}, "structure": {"origin_choice": 2, "cell": {"a": 5.405, "b": 13.221, "c": 23.186}, "sites": [["Rb", "16g", 0.125, 0.125, 0.4462], ["Cu", "8a", 0.125, 0.125, 0.125], ["V", "8b", 0.125, 0.125, 0.625], ["S", "32h", 0.1073, 0.2801, 0.9286]], "relaxed_in": "r²SCAN+rVV10", "starting_structure": "a measured one from the Crystallography Open Database"}, "values": {"paramagnet's_state_by_DMFT_(insulator_semimetal_bad_metal_damped_metal_or_Fermi_liquid)": "insulator", "paramagnet's_gap_by_DMFT_in_eV": 1.4, "magnetic_ions'_share_of_the_states_at_the_poorer_edge_of_the_gap_by_DMFT_taken_as_0_if_there_is_no_gap_or_a_wide_band_sets_it_in_%": 0, "mass_enhancement_by_DMFT": null, "electronic_heat_capacity_coefficient_γ_by_DMFT_per_formula_unit_in_mJ/(mol_K²)": null, "paramagnet's_largest_lasting_local_moment_along_one_axis_by_DMFT_in_μB": 0.0, "largest_instantaneous_local_moment_along_one_axis_by_DMFT_in_μB": 1.69}, "notes_on_the_results": {"notes": ["DFT+DMFT of the paramagnet at 600 K, by w2dynamics and TRIQS on Quantum ESPRESSO's r²SCAN bands without spin (with a GGA's pseudopotentials). The p levels are lowered by a fixed U, from linear response in other compounds: 3 eV on S. The d shells have U from linear response in PBEsol and J at 70% of the free atom's: 4.7 and 0.64 eV for V. Those of Cu have too few states just above or just below the Fermi level to count as open, and were left as bands. The double counting is fixed at the bands' own d counts, which holds the shells near those, in place of the density's feedback.", "The paramagnet is an insulator, with a gap of 1.4 eV, where the bands have a gap of 1.5 eV. In their nearest 0.5 eV, the main bodies of states are 4% V d on the filled side and 67% V d on the empty one.", "V's d shell holds 3.64 electrons with its share of the bonds (3.66 in the bands), and that number fluctuates by ±1.01. Electrons in each orbital (x lies along a, and z at right angles to a and b): e (dz²) 0.54; e (dx²−y²) 0.64; t₂ (dxz) 0.79; t₂ (dxy) 0.81; t₂ (dyz) 0.86.", "V's moment is 1.69 μB at any instant, as a root mean square along one axis, and 0.01 μB of that lasts rather than being screened. Its d states peak at about −3.0, +1.0 and +1.7 eV from the middle of the gap. Peaks that lie over 1 eV away are rough, and may merge. A broad band may give none, though it holds many states. The gap is found from a self-energy that is continued from imaginary frequencies, so gaps that differ by under about 0.4 eV may differ only by noise."]}, "run_times": {"this_calculation": ["Quantum ESPRESSO, DFPT@PBEsol linear-response Hubbard U with its ground state (16 atoms, 1 perturbed atom, coarse k- and q-meshes): 99 min on 16 vCPUs (Intel Xeon)."]}}